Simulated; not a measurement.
{"formula": "Ca3WO6", "space_group": "P2_1/c", "property": "point defect", "of": {"defect": "interstitial Ca"}, "method": {"name": "DD-RSH-CAM supercell at one k-point, with the atoms relaxed from where r²SCAN left them after a search in PBEsol, and corrected for its size, with r²SCAN's changes of energy in a larger supercell of 200 atoms", "program": "VASP 6.6.1, with our DFT code for the band gap and the permittivities, and pydefect 0.10.1 for the correction", "known_error": "This sort of defect wasn't checked systematically, but donors' levels deeper than 0.1 eV were 0.4 eV from measured ones on average, and anion vacancies' 0.2 eV; those tests had no larger supercell and no relaxation in the hybrid."}, "notes": ["Charges from +2 to 0 were calculated, in a supercell of 80 atoms whose images lie 11.1 Å apart. There, at one mean-value k-point, away from Γ, VASP relaxed 27 defect structures with PBEsol, and then, with r²SCAN, the best at each charge that the defect held. A relaxation stops, often at its first step in the second functional, once it is predicted to gain under 4 meV more in the first or 8 meV in the second, and that gain is counted. One that runs out of steps may have up to 50 meV left. The size correction (after Kumagai and Oba) uses a static permittivity of 19 to 33 by axis.", "VASP then relaxed the perfect cell and four of the defect's structures in DD-RSH-CAM, on the same lattice. The perfect cell's atoms moved by up to 0.02 Å, which gained 0.29 eV, and the defect's structures were given the same moves beforehand. The valence-band top is the perfect cell's highest level, moved by r²SCAN's step from its k-point to the true top. The gap of 6.18 eV is DD-RSH-CAM's by our DFT code on r²SCAN's structure, plus the 0.14 eV by which relaxing widened it at the cell's k-point. These values leave out spin–orbit coupling, which narrows the ground state's gap by 0.07 eV. DD-RSH-CAM's share of exact exchange falls from 100% at short range to 25% at long range, which is the inverse of the crystal's electronic permittivity, and is half way between at 0.3 Å. Where a band edge is made of d levels whose shell isn't full, DD-RSH-CAM's gap can be far too wide: by 1 to 3 eV in the monoxides from MnO to NiO (Liu et al., 2020, J. Phys.: Condens. Matter 32, 015502). In our tests it is 0.7 eV too wide in TiO₂, whose shell is empty, and in LiCoO₂, whose cobalt has no moment, it is 6.5 eV where HSE06 gives 4.2.", "Only its likeliest places were calculated, so a lower one may have been missed. Only the nearest neighbours are listed, so longer bonds may be left out.", "The remaining notes are on the crystal's structure and ground state.", "A real form can lie above another if it is made at high pressure or temperature. DFT can also misrank two forms, as r²SCAN puts rutile above anatase, and hcp Co above bcc.", "In a wide-gap oxide of Ti, V, Nb, Ta, Mo or W, the gap in r²SCAN is typically 0 to 15% below the measured edge of absorption, by our tests."], "caution": "Some of these results are doubtful; see the notes after them.", "values": {"host_band_gap_eV": 6.18, "stable_charges": [2, 1, 0], "further_charges_may_be_stable": true, "transition_levels": [{"charges": "+2/+1", "above_valence_band_eV": 4.67, "below_conduction_band_eV": 1.5}, {"charges": "+1/0", "above_valence_band_eV": null, "below_conduction_band_eV": null}], "capture_of_a_carrier": {"charge_before": 1, "captures": "hole", "zero_phonon_line_eV": 4.67, "relaxation_energy_eV": 1.15, "mean_phonon_energy_meV": 81, "huang_rhys_factor": 14.2, "classical_barrier_to_nonradiative_capture_eV": 2.7, "emission_peak_if_radiative_eV": 3.52, "emission_width_at_300_K_eV": 0.75}}, "structure": {"cell": {"a": 5.527, "b": 5.814, "c": 9.693, "beta": 124.47}, "sites": [["Ca", "2a", 0, 0, 0], ["Ca", "4e", 0.2265, 0.0586, 0.7431], ["W", "2d", 0.5, 0, 0.5], ["O", "4e", 0.1658, 0.1755, 0.4496], ["O", "4e", 0.2609, 0.7251, 0.4279], ["O", "4e", 0.3912, 0.0545, 0.2753]], "relaxed_in": "r²SCAN", "starting_structure": "a measured one from the Crystallography Open Database"}, "ground_state": {"method": "r²SCAN", "program": "our DFT code", "energy_above_hull_meV_per_atom": 8, "magnetic_order": "none"}, "notes_on_the_results": {"notes": ["With r²SCAN, VASP also relaxed the states that are stable or nearly so in a larger supercell, of 200 atoms whose images lie 14.8 Å apart, and corrected them likewise. That changed their energies by −0.39 eV at +2 and −0.29 eV at +1. DD-RSH-CAM wasn't run in that cell, and its energies at those charges are given the same changes. A still larger cell might move a level by up to as much again, either way.", "As the Fermi level rises through the gap, the defect's charge goes from +2 to +1, then 0. (+2/+1) lies 4.67 eV above the valence-band top and 1.50 eV below the conduction-band bottom. (+1/0) isn't settled: at a charge of 0, a further electron may well be held like the one before it, but this method can't show by how much. It isn't known whether the defect can turn negative.", "Counting from the valence-band top, the study from r²SCAN's energies, in HSE06's gap of 4.7 eV, has (+2/+1) at 3.70 eV; (+1/0) not settled. That puts (+2/+1) 0.98 eV below HSE06's conduction-band bottom. That study's energy at a charge of +1 isn't plain r²SCAN's, whose self-interaction tends to spread a carrier. The trapped electron's energy is taken from its orbital, as calculated in the same structure without that carrier.", "At a charge of +2, it has 5 O at 2.11 to 2.35 Å, and one Ca atom has moved 1.2 Å away from it. At a charge of +1, with one unpaired electron and 82% of the atoms' spin on one W, it has 5 O at 2.12 to 2.36 Å, and one Ca atom has moved 1.2 Å away from it.", "At a charge of 0 the run of a structure that isn't among the stable ones in r²SCAN didn't finish soundly, and is left out.", "The defect's own relaxation in DD-RSH-CAM gained 0.08 eV at +2 and 0.06 eV at +1. With self-interaction taken out, the study in r²SCAN traps an electron 0.98 eV from the conduction-band bottom, at a charge of +1. Methods can differ by half an eV or more on such a carrier, even on one structure.", "At a charge of +1 the defect can capture a hole from the valence-band top, which frees 4.67 eV. The atoms then move, by 2.1 amu^½ Å in mass-weighted distance, and give 1.15 eV to phonons, so the emission peaks at 3.52 eV. Of that relaxation, 0.31 eV is the correction for the cell's size, mostly for the ions' polarisation beyond it. The motion and its forces are only those within the cell. By the forces that set off that motion, the phonons' mean energy is 81 meV, and so the Huang–Rhys factor is 14. That makes the band 0.72 eV wide at half its height in the cold, and 0.75 eV at 300 K. The two states' parabolas cross 2.7 eV up, which is the classical barrier to capture without light. Any error in DD-RSH-CAM's gap passes into these energies. Stiff modes rule the phonons' mean energy, so the Huang–Rhys factor is a lower bound. This hybrid's light wasn't checked against measurement.", "The remaining notes are on the crystal's structure and ground state.", "The crystal lies 8 meV per atom above another structure of this formula, one from the Materials Project in space group R-3."]}, "run_times": {"this_property": ["Our DFT code, r²SCAN DFPT permittivity and Born charges with their ground state (20 atoms, 36 k-points, further k-points of its own for the field's response): 19 s on 16 vCPUs (AMD EPYC).", "Our DFT code, RPA@r²SCAN dielectric matrix at one q-point with its ground state (20 atoms, 2 k-points, 1,071 empty bands, 150 eV screening cutoff): 13 s on 16 vCPUs (AMD EPYC).", "Our DFT code, DD-RSH-CAM single point (20 atoms, 24 k-points): 35 s on 16 vCPUs (AMD EPYC 9R45).", "Our DFT code, DD-RSH-CAM's screened stand-in single point with band energies (20 atoms, 24 k-points, bands at 6 k-points): 1.8 min on 16 vCPUs (AMD EPYC).", "Our DFT code, r²SCAN single point (20 atoms, 36 k-points): 11 s on 4 vCPUs (Intel Xeon Platinum 8488C).", "Our DFT code, HSE06 single point with band energies (20 atoms, 24 k-points, bands at 6 k-points): 92 s on 16 vCPUs (Intel Xeon).", "Our DFT code, r²SCAN single point with band energies (20 atoms, 72 k-points, bands at 4 k-points): 17 s on 4 vCPUs (Intel Xeon).", "Our DFT code, r²SCAN DFPT Γ-point phonons, permittivity and Born charges with their ground state (20 atoms, 36 k-points, further k-points of its own for the field's response): 55 s on 16 vCPUs (AMD EPYC).", "pydefect, finite-size charge corrections, 33 runs: 1 to 4 s each on 4 vCPUs, summing to 78 s.", "Its runs, timed or not, include those on the perfect crystal, and the semilocal search for the defect's structures."]}}